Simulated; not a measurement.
{"formula": "USCl9", "space_group": "P2_12_12_1", "property": "Bader charges", "method": {"name": "r²SCAN+rVV10, with Bader's analysis of the density", "program": "our DFT code", "known_error": "In our tests on over 100 crystals, our DFT code's and VASP's mean charges of an element differed by 0.01 e in the median, and by about 0.3 e at most, in perchlorates, where our DFT code's match a calculation with all the electrons."}, "notes": ["Sites are numbered by element in the order of the structure's list, and are given only where an element's atoms differ by 0.05 e or more.", "A Bader charge is not an oxidation state: in a salt it's usually smaller, and in an alloy it also counts how the atoms share the space.", "Our own script averages the atoms' charges, and gives any maximum of the density on a bond between two like atoms of a non-metal or metalloid to those atoms.", "The values leave out spin–orbit coupling.", "The remaining notes are on the crystal's structure and ground state.", "A partly filled 5f shell has several states in r²SCAN, and a calculation can end in one that is up to 0.1 eV per atom above the lowest, with another gap and another ranking of the magnetic orders. In our tests against measurement, r²SCAN bound uranium's fluorides and chlorides too strongly, by 0.06 to 0.24 eV per atom, and most at its highest valences.", "The ground state's moments on uranium are the spins alone, without the orbital moments that spin–orbit coupling brings. The real moments on uranium, and their order, may be quite different, or they may vanish.", "r²SCAN puts the filled 5f levels of uranium too high and the empty ones too low, so the real gap may be much wider than r²SCAN's, as it was by 1.5 to 2 eV in our tests of three dioxides.", "With spin–orbit coupling a gap in r²SCAN+rVV10 is usually too narrow, so it needn't be nearer the real one than the gap without.", "r²SCAN+rVV10 can choose the wrong magnetic order, or give one to a crystal that really has none."], "caution": "The crystal's structure or ground state is in some doubt; see the notes after the results.", "values": {"mean_charges_e": {"U": 2.5, "S": 1.0, "Cl": -0.39}, "charges_of_unlike_sites_e": {"Cl1": -0.54, "Cl2": -0.08, "Cl3": -0.55, "Cl4": -0.55, "Cl5": -0.09, "Cl6": -0.53, "Cl7": -0.54, "Cl8": -0.09, "Cl9": -0.54}, "mean_basin_volumes_Å3": {"U": 17.2, "S": 13.8, "Cl": 30.7}}, "structure": {"cell": {"a": 10.474, "b": 10.515, "c": 11.207}, "sites": [["U", "4a", 0.0264, 0.0763, 0.014], ["S", "4a", 0.0721, 0.5473, 0.9148], ["Cl", "4a", 0.0226, 0.7762, 0.6039], ["Cl", "4a", 0.0737, 0.5343, 0.0925], ["Cl", "4a", 0.0693, 0.8767, 0.1333], ["Cl", "4a", 0.0941, 0.451, 0.6436], ["Cl", "4a", 0.104, 0.1098, 0.6204], ["Cl", "4a", 0.1412, 0.2038, 0.1684], ["Cl", "4a", 0.1809, 0.609, 0.3715], ["Cl", "4a", 0.1787, 0.7013, 0.883], ["Cl", "4a", 0.2291, 0.0422, 0.8982]], "relaxed_in": "r²SCAN+rVV10", "starting_structure": "a measured one from the Crystallography Open Database"}, "ground_state": {"method": "r²SCAN+rVV10", "program": "our DFT code", "energy_above_hull_meV_per_atom": 0, "magnetic_order": "antiferromagnetic", "kind_of_order_is_decided_in_this_method": false}, "notes_on_the_results": {"notes": ["The remaining notes are on the crystal's structure and ground state.", "The magnetic order is undecided, since the lowest states are too close to rank with confidence.", "The ground state's band edges weren't searched for again with spin–orbit coupling, so its gap with that may be too wide."]}, "run_times": {"this_property": ["Our DFT code, r²SCAN+rVV10 single point with Bader charges (44 atoms, 36 k-points, spin-polarised): 6.6 min on 16 vCPUs (Intel Xeon)."]}}